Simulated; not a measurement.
{"formula": "VMnAl", "space_group": "P4/nmm", "property": "magnetic ordering temperature, exchange couplings and magnons", "method": {"name": "r²SCAN linear response, with a classical Monte Carlo", "program": "The DFT code and UppASD 6.0.2"}, "notes": ["The spins are turned slightly, with all the electrons free to relax, and the energy is mapped on E = −Σ J e·e over pairs of unit vectors, so a positive J favours parallel spins.", "The Curie–Weiss temperature is much rougher than an ordering temperature, and can have the wrong sign where couplings compete.", "A coupling's neighbours are the number of such pairs that an atom of its first site has, on average.", "The remaining notes are on the crystal's structure and ground state.", "r²SCAN can give a metal moments that are too large, or that the real one lacks, and can choose the wrong order.", "r²SCAN's large moments on V made several metals' volumes over 5% too large in our tests."], "caution": "Some of these results are doubtful; see the notes after them.", "structure": {"origin_choice": 2, "cell": {"a": 3.096, "c": 8.715}, "sites": [["V", "2c", 0.25, 0.25, 0.0892], ["Mn", "2c", 0.25, 0.25, 0.7589], ["Al", "2c", 0.25, 0.25, 0.4068]], "relaxed_in": "r²SCAN", "starting_structure": "a calculated one from the Open Quantum Materials Database"}, "values": {"neel_temperature_K": 1570, "mean_field_temperature_K": 2320, "curie_weiss_temperature_K": -2930, "model_keeps_the_order": true, "magnon_bandwidth_meV": 758, "fastest_magnon_speed_km_per_s": 130, "slowest_magnon_speed_km_per_s": 89, "mean_spins_with_what_they_induce_μB": {"V": 1.78, "Mn": 2.73}, "chief_couplings": [{"pair": "V–Mn", "distance_Å": 2.56, "neighbours": 4, "spins": "opposed", "J_meV": -116.8}, {"pair": "V–Mn", "distance_Å": 2.88, "neighbours": 1, "spins": "parallel", "J_meV": 12.7}, {"pair": "V–Mn", "distance_Å": 5.07, "neighbours": 8, "spins": "opposed", "J_meV": -7.1}, {"pair": "V–V", "distance_Å": 2.69, "neighbours": 4, "spins": "opposed", "J_meV": -63.6}, {"pair": "V–V", "distance_Å": 3.1, "neighbours": 4, "spins": "parallel", "J_meV": -29.9}, {"pair": "Mn–Mn", "distance_Å": 3.1, "neighbours": 4, "spins": "parallel", "J_meV": 0.47}, {"pair": "Mn–Mn", "distance_Å": 4.38, "neighbours": 4, "spins": "parallel", "J_meV": -24.9}, {"pair": "Mn–Mn", "distance_Å": 4.74, "neighbours": 4, "spins": "opposed", "J_meV": -13.6}, {"pair": "Mn–Mn", "distance_Å": 5.01, "neighbours": 4, "spins": "opposed", "J_meV": -16.8}]}, "ground_state": {"method": "r²SCAN", "program": "dft", "energy_above_hull_meV_per_atom": null, "magnetic_order": "antiferromagnetic"}, "repeats": [{"of": "the spins' linear response", "report": ["It gave no result. No other code that we have gives this response for a metal."]}], "notes_on_the_results": {"notes": ["The state that began with all its spins parallel has lost its moments, and lies 29 meV per spin above this order in r²SCAN, which is far less than parallel spins do in the model. So its spins don't follow the model, and none of these values can be relied on.", "In this calculation it is a metal.", "All of one atom's couplings add up to: V +667, Mn +524 meV. In such a sum each counts as positive where it favours this order. The model fades them out between 12 and 24 Å, and each sum is of the faded ones, though the chief couplings are given whole. In the model, parallel spins lie 709 meV per spin above this order, with the structure held.", "In the model this order is stable against every small turn, so no spiral, canting or other order lies lower.", "The magnons are from linear spin-wave theory without anisotropy. The higher magnons would be broadened by the electrons' spin flips.", "The response is on a k-mesh of 1,024 points, with a smearing of 0.1 eV.", "A metal's distant couplings converge slowly. In our test on 142 metals of up to 16 atoms, by the force theorem, a k-mesh 1.5 times as fine, with the couplings faded out by 36 Å, changed the mean-field temperature by a median 1%. It changed those stiffnesses and magnon speeds that we would give as values by a median 3%, and one in ten by over 14%, and it reversed the order's stability against small turns in 9 of the metals.", "The remaining notes are on the crystal's structure and ground state.", "The energy above the hull isn't given, since it didn't pass our checks."]}, "run_times": {"this_property": ["r²SCAN single point (6 atoms, 243 k-points, spin-polarised, light settings): 9 s on 4 vCPUs (AMD EPYC).", "r²SCAN single point with exchange couplings (6 atoms, 1,024 k-points, spin-polarised): 12 min on 4 vCPUs (Intel Xeon).", "UppASD, classical Heisenberg Monte Carlo temperature scan with the model's ground state and spin waves (4 spins and 5,564 couplings per cell, supercells of some thousands of spins): 10 min on 4 vCPUs (AMD EPYC).", "Together these used 87 vCPU-minutes."]}}